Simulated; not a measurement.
{"formula": "In3GaSb4", "space_group": "I-42m", "property": "surface energy and band edges", "of": {"face": "(1 1 0)", "terminations": ["Sb, with 2 In at 0.11 Å beneath it as cut", "InGaSb2, with Sb at 2.16 Å beneath it as cut"]}, "method": {"name": "r²SCAN+rVV10 on a slab, with HSE06 for the band edges that are marked so", "program": "dft", "known_error": "In our tests on ten faces, ionisation energies were on average 0.4 eV off in HSE06 and 0.8 in r²SCAN, and up to 1.1 and 1.7 too low (MgO), and seven faces' affinities 0.3 and 0.4 eV off on average, and up to 0.9 and 1.2; the surface energy is untested."}, "notes": ["The cut breaks 5.2 In–Sb (2.81 to 2.83 Å) and 1.7 Ga–Sb (2.66 Å) bonds per nm², for the two new faces together.", "The slab's two sides differ, so its energy and stress are their means, and any pair of numbers is in the order of the terminations.", "The slab is bare and stoichiometric. A learned potential (PET-OMat) chose its cut and starting positions, from which r²SCAN+rVV10 relaxed it, with its middle held. A reconstruction may have been missed.", "The remaining notes are on the crystal's structure and ground state.", "With spin–orbit coupling a gap in r²SCAN+rVV10 is usually too narrow, so it needn't be nearer the real one than the gap without."], "caution": "Some of these results are doubtful; see the notes after them.", "structure": {"cell": {"a": 6.419, "c": 12.813}, "sites": [["In", "2a", 0, 0, 0], ["In", "4d", 0, 0.5, 0.25], ["Ga", "2b", 0, 0, 0.5], ["Sb", "8i", 0.2384, 0.2384, 0.3794]], "relaxed_in": "r²SCAN+rVV10", "starting_structure": "a calculated one from the Alexandria database", "slab": {"atoms": 40, "thickness_A": 22.7, "surface_cell": {"a": 7.85, "b": 7.85, "gamma": 109.4}}}, "values": {"mean_surface_energy_J_per_m2": 0.58, "ionisation_energy_eV": [4.66, 4.72], "electron_affinity_eV": [4.5, 4.57], "ionisation_energy_hse06_eV": [4.77, 4.84], "electron_affinity_hse06_eV": [4.34, 4.41], "mean_tensile_surface_stress_averaged_over_directions_N_per_m": 0.4, "outer_atoms_move_out_from_slab_middle_A": [{"Sb": 0.26}, {"Ga": -0.55, "Sb": 0.32, "In": -0.53}]}, "ground_state": {"method": "r²SCAN+rVV10", "program": "dft", "energy_above_hull_meV_per_atom": 5, "magnetic_order": "none"}, "notes_on_the_results": {"notes": ["The values leave out spin–orbit coupling, which takes the crystal's gap from 0.16 to 0.00 eV, and can move both band edges. If it inverts the bands, the real face may have states that cross the gap.", "The remaining notes are on the crystal's structure and ground state.", "In r²SCAN+rVV10, a gap as narrow as this crystal's is often half the real one, or less."]}, "run_times": {"this_property": ["The learned potential PET-OMat, first guess at the structure, which DFT may not use (8 atoms): 7 s on 4 vCPUs (AMD EPYC).", "The learned potential PET-OMat, screening and relaxations of candidate slabs, 4 runs (at most 128 atoms): from 51 s (1 face) to 4.2 min (13 faces) on 16 vCPUs, summing to 6.8 min.", "r²SCAN+rVV10 single point, 24 runs: from 17 s (24 atoms, 9 k-points, cell with vacuum) to 6.1 min (64 atoms, 36 k-points, cell with vacuum) on 16 vCPUs, summing to 32 min.", "r²SCAN+rVV10 single point, 6 runs: from 14 s (8 atoms, 128 k-points) to 47 s (16 atoms, 60 k-points) on 4 vCPUs, summing to 2.6 min.", "r²SCAN+rVV10 relaxation in a fixed cell, 11 runs (cell with vacuum): from 20 s (16 atoms, 16 k-points, 4 steps) to 3.2 min (48 atoms, 8 k-points, 11 steps) on 16 vCPUs (AMD EPYC), summing to 18 min.", "r²SCAN+rVV10 single point with band energies, 4 runs (cell with vacuum): from 31 s (24 atoms, 25 k-points, bands at 16 k-points) to 3.5 min (64 atoms, 10 k-points, bands at 17 k-points) on 16 vCPUs (AMD EPYC), summing to 7.9 min.", "r²SCAN+rVV10 single point with band energies (8 atoms, 75 k-points, bands at 1 k-point): 11 s on 4 vCPUs (AMD EPYC).", "HSE06 single point with band energies, 2 runs (8 atoms, 75 k-points): 39 s (bands at 1 k-point) and 44 s (bands at 3 k-points) on 16 vCPUs (AMD EPYC).", "HSE06 single point, 3 runs (cell with vacuum): from 4.2 min (16 atoms, 9 k-points) to 25 min (24 atoms, 12 k-points) on 16 vCPUs (AMD EPYC), summing to 38 min.", "HSE06 single point, 2 runs (48 atoms, 6 k-points, cell with vacuum): 81 min to 3.0 h each on 32 vCPUs (AMD EPYC).", "Together these used 168 vCPU-hours.", "These runs were for 6 cuts of its faces together."]}}